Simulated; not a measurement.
{"formula": "Ca4BiSbO", "space_group": "I4mm", "property": "piezoelectric response", "method": {"name": "r²SCAN+rVV10, from the Berry phases and stresses of strained cells, the Born charges and the vibrations at Γ, at 0 K, with the response to a field in r²SCAN", "program": "dft", "known_error": "In our tests of r²SCAN on three crystals like wurtzite, d₃₃ was 2 to 20% from the measured one, and a soft crystal's coefficients, or those whose electrons' and atoms' parts largely cancel, can be much further off."}, "notes": ["The coefficients are the independent ones of one domain, in Voigt's notation, with x along a and y in the plane of a and b. e is for a held strain, and d for a free crystal. Both change sign in the inverted crystal.", "The values leave out spin–orbit coupling.", "The remaining notes are on the crystal's structure and ground state.", "Without spin–orbit coupling, the gap in r²SCAN+rVV10 of a compound of Pb, Bi or Po can be far wider than the real one, as it is in PbTe and Bi₂Te₃.", "With spin–orbit coupling a gap in r²SCAN+rVV10 is usually too narrow, so it needn't be nearer the real one than the gap without."], "structure": {"cell": {"a": 4.687, "c": 16.396}, "sites": [["Ca", "2a", 0, 0, 0], ["Ca", "2a", 0, 0, 0.3306], ["Ca", "4b", 0, 0.5, 0.1594], ["Bi", "2a", 0, 0, 0.8015], ["Sb", "2a", 0, 0, 0.5223], ["O", "2a", 0, 0, 0.1531]], "relaxed_in": "r²SCAN+rVV10", "starting_structure": "a calculated one from the Alexandria database"}, "values": {"largest_longitudinal_e_C_per_m2": 1.61, "largest_longitudinal_d_pC_per_N": 26.9, "largest_shear_d_pC_per_N": 25.2, "size_of_hydrostatic_d_pC_per_N": 15.4, "largest_longitudinal_g_mV_m_per_N": 108, "largest_thickness_coupling_k2_percent": 14.9, "largest_shear_thickness_coupling_k2_percent": 8.4, "largest_clamped_film_e31f_C_per_m2": 0.66, "largest_harvesting_figure_GPa": 2.2, "e_C_per_m2": {"e15": -0.01, "e31": -0.04, "e33": 1.61}, "d_pC_per_N": {"d15": -0.3, "d31": -5.8, "d33": 26.9}, "elastic_constants_GPa": {"C11": 110, "C12": 26.5, "C13": 27.8, "C33": 71.8, "C44": 30.2, "C66": 46.1}}, "ground_state": {"method": "r²SCAN+rVV10", "program": "dft", "energy_above_hull_meV_per_atom": 0, "magnetic_order": "none"}, "notes_on_the_results": {"notes": ["The longitudinal e is largest in size along c, at +1.61 C/m². Of that, −0.03 comes from the electrons with the atoms held, and +1.64 from the atoms' shifts, to which the vibration at 95 cm⁻¹ (45% Ca, 25% Bi, 16% O and 14% Sb, by kinetic energy) gives +1.30.", "A plate's most nearly longitudinal thickness vibration has a coupling k² of up to 14.9%, with the plate's normal along c. Along it, the static permittivity with the cell held is 23.3, and the stiffness against stretching is 72 GPa. A shear thickness vibration's k² is up to 8.4%, with the normal along (x, y, z) = (0.42, 0.42, 0.81). Its motion is along (x, y, z) = (−0.52, −0.52, 0.68), with an e of 0.73 C/m² in size and a stiffness at zero field of 30.9 GPa. The static permittivity along that normal is 21.3.", "In a film that its substrate holds in the plane, the transverse coefficient e₃₁,f, which is the charge on its faces for a stretch in the plane, is up to 0.66 C/m² in size, with the film's normal along c. With that normal, e₃₁,f is −0.66 C/m² for any stretch in the plane. Of the −0.66, +0.04 comes from the electrons with the atoms held, and −0.70 from the atoms' shifts, to which the vibration at 95 cm⁻¹ (45% Ca, 25% Bi, 16% O and 14% Sb, by kinetic energy) gives −0.48. The harvesting figure e₃₁,f²/ε is up to 2.2 GPa, with the normal along any direction 58° from c, where e₃₁,f is 0.62 C/m² in size and the film's relative permittivity is 19.7.", "In size, the largest longitudinal d is 26.9 pC/N, along c. The largest voltage coefficient g of a plate with electrodes on its faces, which is d over the free crystal's permittivity, both along its normal, is 108 mV m/N, along c. The largest shear coefficient of any cut is 25.2 pC/N in size, with the field along any direction 35° from c, and the shear in a plane that contains the field. The hydrostatic coefficient, which is the polarisation that an equal pressure on all sides gives, is 15.4 pC/N in size. For a field along the polar axis, in whichever sense gives the larger result, the least of the three principal strain coefficients is −5.8 pC/N."]}, "run_times": {"this_property": ["r²SCAN+rVV10 finite-difference Γ-point phonons with their ground state (7 atoms, 147 k-points): 57 s on 16 vCPUs (AMD EPYC).", "r²SCAN DFPT permittivity and Born charges with their ground state (7 atoms, 147 k-points, 1,176-point k-mesh for the density and further k-points of its own for the field's response): 87 s on 16 vCPUs (AMD EPYC).", "r²SCAN+rVV10 single point with Berry-phase polarisation, 3 runs (7 atoms, 7×7×7 k-mesh): 17 to 23 s each on 4 vCPUs (AMD EPYC), summing to 62 s.", "r²SCAN+rVV10 single point with Berry-phase polarisation, 2 runs (7 atoms, 7×7×7 k-mesh): 11 to 13 s each on 16 vCPUs (AMD EPYC).", "Together these used 49 vCPU-minutes."]}}